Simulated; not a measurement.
{"formula": "Lu5Ru2O12", "space_group": "C2/m", "property": "relaxed structure and formation energy", "method": {"name": "r²SCAN", "program": "dft", "known_error": "On oxides and halides in our tests, it missed measured formation enthalpies by 0.07 eV per atom and volumes by 1% on average. Its competing phases and elements may have used any of our builds. Put on one zero, their energies agreed within 0.13 meV per atom in nine of ten, but about one magnetic run in fifty ended in another state."}, "notes": ["A learned potential took the relaxation's first steps, and DFT finished it. No distortion of lower symmetry was looked for, except any that an order of spins or orbitals brings, so the crystal may be unstable against one.", "The hull is built from a list of measured and predicted phases of these elements, in the same method. Most of those were relaxed by a learned potential and then loosely by DFT, which in a few left the potential's cell as it was.", "In our tests the cohesive energies of 22 transition metals missed by 0.4 eV per atom on average, and a compound carries its elements' errors in proportion.", "A label such as Lu1 counts that element's sites, in the structure's order.", "The formation energy is relative to hcp Lu (ferromagnetic in r²SCAN, unlike the real metal; the moments lower that metal by about 25 meV per Lu atom), hcp Ru and O₂ molecules.", "Our list of phases has no other structure of this formula, so none was compared.", "Its gap is called direct or indirect in the zone of the magnetic cell, which is twice as large as the crystal's primitive cell and folds its bands.", "The calculation leaves out spin–orbit coupling, which is strong on Ru, and can change or remove the moments, and with them the order and any gap.", "r²SCAN can choose the wrong magnetic order, or give one to a crystal that really has none."], "caution": "Some of these results are doubtful; see the notes after them.", "values": {"formation_energy_eV_per_atom": -2.955, "energy_above_hull_meV_per_atom": 0, "cohesive_energy_eV_per_atom": 6.55, "band_gap_eV": 0.39, "gap_is_direct": true, "least_direct_gap_eV": 0.39, "density_g_per_cm3": 8.98, "volume_Å3_per_atom": 12.35, "magnetic_order": "antiferromagnetic", "kind_of_order_is_decided_in_this_method": true, "net_moment_μB_per_formula_unit": 0.0, "dimensions_of_bonding": 3, "is_polar": false, "nearest_neighbours_Å": {"Ru–O": 1.94, "Lu–O": 2.14}, "neighbours": {"Lu1": "6 O (2 at 2.14 and 4 at 2.26 Å) [LuO₆ octahedron, angles 77 to 103°]", "Lu2 and Lu3": "7 O at 2.20 to 2.41 Å", "Ru": "6 O (4 at 1.94 and 2 at 2.03 Å) and 1 Ru at 2.45 Å [RuO₆ octahedron, angles 80 to 101°]", "O1": "2 Ru at 1.94 Å (79° apart) and 1 Lu at 2.14 Å", "O2": "2 Ru at 2.03 Å (100° apart) and 2 Lu at 2.28 and 2.36 Å", "O3": "4 Lu at 2.23 to 2.27 Å", "O4": "1 Ru at 1.94 Å and 3 Lu (1 at 2.20, 1 at 2.35 and 1 at 2.41 Å)"}, "shortest_distances_of_other_pairs_Å": {"Lu–Ru": 3.31, "Lu–Lu": 3.45}, "lowest_mixture_of_other_formulas": [{"formula": "Lu2O3", "space_group": "Ia-3", "share_of_atoms": 0.395, "formation_energy_eV_per_atom": -3.86, "structure_is_from": "the Materials Project"}, {"formula": "LuRuO4", "space_group": "P2_1/c", "share_of_atoms": 0.316, "formation_energy_eV_per_atom": -2.276, "structure_is_by_analogy": true}, {"formula": "Lu2Ru2O7", "space_group": "Fd-3m", "share_of_atoms": 0.289, "formation_energy_eV_per_atom": -2.421, "structure_is_from": "the Materials Project"}], "energy_above_that_mixture_meV_per_atom": -11}, "structure": {"cell": {"a": 12.175, "b": 5.56, "c": 7.276, "beta": 107.69}, "sites": [["Lu", "2a", 0, 0, 0], ["Lu", "4i", 0.3015, 0, 0.1411], ["Lu", "4i", 0.3128, 0, 0.6732], ["Ru", "4h", 0, 0.2207, 0.5], ["O", "4i", 0.0018, 0, 0.2952], ["O", "4i", 0.4988, 0, 0.3203], ["O", "8j", 0.1524, 0.252, 0.072], ["O", "8j", 0.1669, 0.2515, 0.5865]], "relaxed_in": "r²SCAN", "before_relaxation": {"source": "a guess, made by putting other elements into another crystal's structure, and relaxing or resizing it with learned potentials", "space_group": "C2/m", "cell": {"a": 12.146, "b": 5.508, "c": 7.283, "beta": 107.69}, "sites": [["Lu", "2a", 0, 0, 0], ["Lu", "4i", 0.3028, 0, 0.1419], ["Lu", "4i", 0.313, 0, 0.6716], ["Ru", "4h", 0, 0.2179, 0.5], ["O", "4i", 0.0018, 0, 0.2935], ["O", "4i", 0.4989, 0, 0.3216], ["O", "8j", 0.1529, 0.252, 0.0725], ["O", "8j", 0.1664, 0.2528, 0.586]]}}, "notes_on_the_results": {"notes": ["Through its 6 O, Lu1 shares edges with 2 Lu, and corners with 8 Lu (Lu–O–Lu 121 to 125°) and 4 Ru. Through its 7 O, Lu2 shares edges with 7 Lu and 2 Ru, and corners with 3 Lu. Through its 7 O, Lu3 shares edges with 6 Lu and 2 Ru, and corners with 3 Lu and 2 Ru. Through its 6 O, Ru shares edges with 4 Lu and 2 Ru, and corners with 4 Lu.", "The relaxed crystal is itself among the listed phases, one built by analogy with a form of Tb₅Ru₂O₁₂.", "Without a U, the gap in r²SCAN of a compound with moments on an open d shell can be several times too narrow."]}, "run_times": {"relaxation_and_ground_state": ["The learned potential PET-MAD, first guess at the structure, which DFT may not use (19 atoms): 18 s on 4 vCPUs (AMD EPYC).", "r²SCAN single point, 2 runs (19 atoms): 19 s (120 k-points, light settings) and 25 s (48 k-points, spin-polarised) on 4 vCPUs (AMD EPYC).", "r²SCAN single point, 20 runs (spin-polarised): from 8 s (19 atoms, 120 k-points, light settings) to 58 s (38 atoms, 120 k-points) on 16 vCPUs (AMD EPYC), summing to 8.2 min.", "r²SCAN relaxation, 5 runs (spin-polarised): from 16 s (19 atoms, 100 k-points, 7 steps) to 1.7 min (38 atoms, 90 k-points, 10 steps) on 16 vCPUs (AMD EPYC), summing to 4.2 min.", "r²SCAN single point (19 atoms, 120 k-points, spin-polarised, light settings): 52 s on 16 vCPUs (AMD EPYC).", "r²SCAN single point with band energies, 2 runs (38 atoms, 120 k-points, spin-polarised): 52 s (bands at 37 k-points) and 2.4 min (bands at 134 k-points) on 16 vCPUs (AMD EPYC).", "Together these used 4.5 vCPU-hours."]}}